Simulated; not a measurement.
{"formula": "Li4NiPdGe2", "space_group": "P-4m2", "property": "relaxed structure and formation energy", "method": {"name": "r²SCAN", "program": "dft", "known_error": "On alloys and other crystals with few anions or none in our tests, it missed measured formation enthalpies by 0.05 eV per atom and volumes by 1.5% on average. Its competing phases and elements may have used any of our builds. Put on one zero, their energies agreed within 0.13 meV per atom in nine of ten, but about one magnetic run in fifty ended in another state."}, "notes": ["A learned potential took the relaxation's first steps, and DFT finished it. No distortion of lower symmetry was looked for, except any that an order of spins or orbitals brings, so the crystal may be unstable against one.", "The hull is built from a list of measured and predicted phases of these elements, in the same method. Most of those were relaxed by a learned potential and then loosely by DFT, which in a few left the potential's cell as it was.", "In our tests the cohesive energies of 22 transition metals missed by 0.4 eV per atom on average, and a compound carries its elements' errors in proportion.", "The states at the Fermi level are averaged over about 0.1 eV.", "A label such as Li1 counts that element's sites, in the structure's order.", "Our list of phases has no other structure of this formula, so none was compared."], "values": {"formation_energy_eV_per_atom": -0.451, "energy_above_hull_meV_per_atom": 13, "cohesive_energy_eV_per_atom": 3.3, "band_gap_eV": 0.0, "states_at_fermi_level_per_eV_per_atom": 0.37, "unenhanced_sommerfeld_coefficient_mJ_per_K2_per_mol_of_atoms": 0.86, "density_g_per_cm3": 5.46, "volume_Å3_per_atom": 12.84, "magnetic_order": "none", "dimensions_of_bonding": 3, "is_polar": false, "nearest_neighbours_Å": {"Li–Ge": 2.49, "Ni–Ge": 2.49, "Li–Li": 2.53, "Li–Pd": 2.59}, "neighbours": {"Li1": "4 Ge at 2.49 Å, 4 Li at 2.53 Å, 4 Ni at 2.94 Å and 2 Pd at 2.97 Å", "Li2": "4 Li at 2.59 Å, 4 Ge at 2.63 Å, 4 Pd at 2.94 Å and 2 Ni at 2.97 Å", "Li3": "4 Li (2 at 2.53 and 2 at 2.59 Å), 2 Ni at 2.53 Å, 2 Pd at 2.59 Å and 5 Ge (1 at 2.81 and 4 at 2.94 Å) [1 more Ge at 3.14 Å]", "Ni": "4 Ge at 2.49 Å and 10 Li (4 at 2.53, 4 at 2.94 and 2 at 2.97 Å)", "Pd": "10 Li (4 at 2.59, 4 at 2.94 and 2 at 2.97 Å) and 4 Ge at 2.63 Å", "Ge": "9 Li at 2.49 to 2.94 Å, 2 Ni at 2.49 Å and 2 Pd at 2.63 Å [1 more Li at 3.14 Å]"}, "lowest_mixture_of_other_formulas": [{"formula": "Li3Ni2Ge2", "space_group": "R-3m", "share_of_atoms": 0.438, "formation_energy_eV_per_atom": -0.399, "structure_is_from": "Alexandria"}, {"formula": "Li3PdGe", "space_group": "R3m", "share_of_atoms": 0.312, "formation_energy_eV_per_atom": -0.488, "structure_is_from": "our own calculations"}, {"formula": "Li2PdGe", "space_group": "F-43m", "share_of_atoms": 0.25, "formation_energy_eV_per_atom": -0.548, "structure_is_from": "the Materials Project"}], "energy_above_that_mixture_meV_per_atom": 13}, "structure": {"cell": {"a": 4.156, "c": 5.949}, "sites": [["Li", "1a", 0, 0, 0], ["Li", "1c", 0.5, 0.5, 0.5], ["Li", "2g", 0, 0.5, 0.2414], ["Ni", "1b", 0.5, 0.5, 0], ["Pd", "1d", 0, 0, 0.5], ["Ge", "2g", 0, 0.5, 0.7696]], "relaxed_in": "r²SCAN", "before_relaxation": {"source": "a calculated one from the Open Quantum Materials Database", "space_group": "P-4m2", "cell": {"a": 4.175, "c": 5.987}, "sites": [["Li", "1a", 0, 0, 0], ["Li", "1c", 0.5, 0.5, 0.5], ["Li", "2g", 0, 0.5, 0.2424], ["Ni", "1b", 0.5, 0.5, 0], ["Pd", "1d", 0, 0, 0.5], ["Ge", "2g", 0, 0.5, 0.7688]]}}, "notes_on_the_results": {"notes": ["The formation energy is relative to bcc Li, ferromagnetic fcc Ni, fcc Pd (ferromagnetic in r²SCAN, unlike the real metal; the moments lower that metal by about 10 meV per Pd atom) and diamond Ge.", "The relaxed crystal is itself among the listed phases, one from OQMD.", "No lower state came from starting with parallel or opposed spins."]}, "run_times": {"relaxation_and_ground_state": ["The learned potential PET-OMat, first guess at the structure, which DFT may not use (8 atoms): 6 s on 4 vCPUs (Intel Xeon).", "r²SCAN single point, 11 runs: from 7 s (8 atoms, 288 k-points, light settings) to 32 s (16 atoms, 144 k-points, spin-polarised, light settings) on 4 vCPUs (Intel Xeon), summing to 3.4 min.", "r²SCAN single point (16 atoms, 150 k-points, spin-polarised, light settings): 14 s on 16 vCPUs (Intel Xeon).", "r²SCAN relaxation (8 atoms, 392 k-points, 5 steps): 15 s on 4 vCPUs (Intel Xeon).", "r²SCAN relaxation (8 atoms, 864 k-points, 5 steps): 13 s on 16 vCPUs (Intel Xeon).", "r²SCAN single point with band energies (8 atoms, 490 k-points, bands at 207 k-points): 21 s on 4 vCPUs (Intel Xeon).", "Together these used 24 vCPU-minutes."]}}